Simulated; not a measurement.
{"material": "amorphous Si₀.₉Mg₀.₁O₁.₉ on GaSb", "family": "amorphous insulators on silicon, germanium and other cubic channels", "design": {"channel": "GaSb", "host": "Si", "guest": "Mg", "share": 0.1, "nitrogen": 0}, "what": "one cell of amorphous Si₀.₉Mg₀.₁O₁.₉", "formula": "Mg4O76Si36", "method": "Quenched from the melt with the learned potential PET-MAD, which also gave the vibrations, and relaxed with its cell in r²SCAN (our DFT code). The gap with vibrations is from one snapshot, so its difference from the gap at rest is noisy. A gap is at Γ. It passes over one filled level for every 20 anions, and up to as many empty ones that are spread over fewer than ten atoms. The optical permittivity is from r²SCAN in VASP.", "check_against_measurements": {"summary": "This method failed its check, against internal photoemission from one group on 12 channels and photoemission from seven groups on silicon. Between channels, a change in the insulator's conduction edge over the channel's valence edge was 0.68 eV off (root mean square), where 0.5 was allowed and predicting no change gives 0.70. A change of insulator was 0.69 eV off for electrons, against 0.64, and 0.87 for holes, against 0.92. Without silica, both were about twice as far off as predicting no change. Against internal photoemission, the conduction edges of insulators other than silica lay 0.5 eV too low on silicon, on average, and 0.5 eV too high on germanium. Barriers for holes were 0.7 eV too high on average, and Al₂O₃'s and HfO₂'s on silicon 0.9 to 2.3 eV too high. Nine of the alloy channels weren't compared, SiGe among them. The channel's gap, which the barrier for electrons subtracts, is unchecked, as are the density, the permittivity and the bonds.", "properties": {}}, "caveats": ["By our own rule, a cell is partly crystallised if its cations' strongest Bragg peak is over half a perfect crystal's. Glassy ones have 0.15 to 0.4 of it, and some lie between.", "The hybrid's gaps of these glasses can miss those of real films by about 2 eV either way. Silica's is 9.9 eV against a measured 8.9 (Afanas'ev and Stesmans, 2000)."], "quench_ps": 13.8, "partly_crystallised": false, "density_g_cm3": 2.407, "optical_permittivity_zz": 2.243, "gap_ev": {"r2scan": 5.136, "hse06": 6.252, "dielectric_dependent_pbe0": 9.028, "dielectric_dependent_pbe0_with_vibrations": 8.587}, "cations": {"Mg": {"anions_around": 4.5, "median_bond_angstrom": 2.049}, "Si": {"anions_around": 4.0, "median_bond_angstrom": 1.623}}, "largest_force_left_ev_angstrom": 0.046, "structure_from_learned_potential": {"lattice_angstrom": [[11.731, 0.0, 0.0], [0.0, 11.731, 0.0], [0.0, 0.0, 11.731]], "sites_fractional": [["Si", 0.4992, 0.472, 0.4352], ["O", 0.5437, 0.3484, 0.9679], ["O", 0.8463, 0.7223, 0.208], ["O", 0.5012, 0.4649, 0.5743], ["O", 0.345, 0.6049, 0.6603], ["O", 0.9965, 0.9375, 0.1889], ["Si", 0.7889, 0.7867, 0.319], ["Mg", 0.577, 0.7631, 0.1916], ["O", 0.1841, 0.3829, 0.5904], ["Si", 0.704, 0.0345, 0.304], ["O", 0.2445, 0.6711, 0.0521], ["O", 0.0418, 0.329, 0.3396], ["Si", 0.4262, 0.4089, 0.9285], ["Si", 0.3814, 0.9891, 0.9692], ["O", 0.4167, 0.1712, 0.2491], ["O", 0.7038, 0.2095, 0.043], ["O", 0.3898, 0.5085, 0.0151], ["Si", 0.103, 0.8621, 0.2233], ["O", 0.7441, 0.0458, 0.6804], ["O", 0.5861, 0.0271, 0.2357], ["Si", 0.3113, 0.6052, 0.3479], ["Si", 0.1708, 0.2638, 0.6559], ["O", 0.8361, 0.4052, 0.3989], ["O", 0.0703, 0.7298, 0.246], ["Si", 0.6569, 0.2805, 0.9331], ["Si", 0.2178, 0.8006, 0.0079], ["O", 0.9655, 0.5301, 0.2602], ["O", 0.8005, 0.9325, 0.3129], ["O", 0.0436, 0.2023, 0.642], ["O", 0.0561, 0.1171, 0.4333], ["O", 0.3926, 0.9502, 0.3224], ["O", 0.965, 0.3134, 0.8738], ["O", 0.1225, 0.2018, 0.9878], ["O", 0.0757, 0.1421, 0.2246], ["Si", 0.1049, 0.1019, 0.5654], ["Si", 0.4624, 0.5389, 0.6874], ["O", 0.1675, 0.918, 0.3318], ["O", 0.2445, 0.2331, 0.3655], ["O", 0.2099, 0.2602, 0.7857], ["Si", 0.1125, 0.2109, 0.3347], ["Si", 0.3568, 0.6035, 0.1089], ["O", 0.6519, 0.2682, 0.396], ["Si", 0.2911, 0.8725, 0.3762], ["O", 0.1063, 0.9761, 0.6169], ["O", 0.3164, 0.8685, 0.9424], ["O", 0.0143, 0.495, 0.4813], ["Si", 0.6116, 0.897, 0.9527], ["Mg", 0.0505, 0.0629, 0.0782], ["O", 0.8881, 0.9085, 0.7825], ["O", 0.7951, 0.1296, 0.2407], ["Mg", 0.9483, 0.0442, 0.3007], ["Si", 0.8598, 0.9408, 0.916], ["Si", 0.2422, 0.2155, 0.9117], ["Si", 0.8768, 0.6078, 0.749], ["O", 0.9202, 0.2566, 0.0912], ["Si", 0.6472, 0.7221, 0.7662], ["O", 0.6691, 0.0623, 0.4353], ["O", 0.2221, 0.5457, 0.4338], ["Si", 0.9772, 0.7292, 0.9534], ["Si", 0.9285, 0.7717, 0.5382], ["Si", 0.7952, 0.919, 0.6812], ["O", 0.2993, 0.5462, 0.223], ["Si", 0.2252, 0.6435, 0.7209], ["O", 0.302, 0.0913, 0.9181], ["O", 0.7435, 0.3488, 0.2106], ["O", 0.215, 0.5963, 0.8447], ["O", 0.4378, 0.5885, 0.3989], ["O", 0.7524, 0.3732, 0.8933], ["O", 0.5058, 0.9824, 0.9148], ["O", 0.2792, 0.8769, 0.5135], ["O", 0.4246, 0.3674, 0.3802], ["O", 0.8742, 0.739, 0.4169], ["O", 0.0983, 0.7949, 0.9397], ["O", 0.9927, 0.6387, 0.0604], ["O", 0.3959, 0.0078, 0.1055], ["O", 0.6183, 0.2061, 0.6088], ["Si", 0.9649, 0.4407, 0.3661], ["O", 0.445, 0.4544, 0.7979], ["O", 0.7545, 0.6418, 0.8003], ["Si", 0.7051, 0.173, 0.7104], ["Si", 0.8556, 0.3547, 0.8015], ["O", 0.3286, 0.3132, 0.9518], ["O", 0.9379, 0.0359, 0.9674], ["O", 0.9694, 0.6444, 0.8454], ["O", 0.8704, 0.8947, 0.5672], ["O", 0.8846, 0.4711, 0.7334], ["O", 0.6937, 0.8242, 0.6837], ["O", 0.6239, 0.478, 0.3729], ["O", 0.1929, 0.8795, 0.1189], ["O", 0.0824, 0.4149, 0.0391], ["O", 0.8756, 0.8147, 0.9776], ["O", 0.8973, 0.6757, 0.6315], ["O", 0.4534, 0.6875, 0.1383], ["O", 0.7244, 0.9673, 0.9129], ["Si", 0.1662, 0.8529, 0.5917], ["Si", 0.7139, 0.378, 0.3435], ["O", 0.2995, 0.742, 0.3358], ["O", 0.4594, 0.1661, 0.4608], ["O", 0.2317, 0.1608, 0.5812], ["O", 0.6583, 0.764, 0.3288], ["Si", 0.0195, 0.3044, 0.0008], ["O", 0.6196, 0.8675, 0.0821], ["Si", 0.5966, 0.1739, 0.4787], ["Si", 0.3834, 0.2367, 0.3668], ["Si", 0.1399, 0.5031, 0.5355], ["Mg", 0.1388, 0.5494, 0.9769], ["O", 0.8134, 0.2588, 0.7118], ["O", 0.6367, 0.1918, 0.8291], ["O", 0.5934, 0.7808, 0.8768], ["O", 0.5574, 0.6366, 0.7072], ["Si", 0.7926, 0.2378, 0.1434], ["O", 0.0653, 0.7854, 0.5239], ["O", 0.127, 0.5895, 0.6389], ["Si", 0.4473, 0.0379, 0.2279], ["Si", 0.9652, 0.6529, 0.1982], ["O", 0.207, 0.7824, 0.7021]]}, "structure_after_r2scan": {"lattice_angstrom": [[11.592, -0.064, 0.294], [-0.064, 11.786, 0.313], [0.294, 0.313, 11.753]], "sites_fractional": [["Si", 0.5006, 0.4705, 0.4351], ["O", 0.5348, 0.3498, 0.9739], ["O", 0.8497, 0.7186, 0.2187], ["O", 0.5053, 0.4713, 0.5741], ["O", 0.3452, 0.606, 0.6541], ["O", 0.9979, 0.9441, 0.195], ["Si", 0.7839, 0.7845, 0.3232], ["Mg", 0.5671, 0.7426, 0.1971], ["O", 0.1823, 0.3839, 0.5798], ["Si", 0.7005, 0.0309, 0.3032], ["O", 0.2737, 0.6781, 0.0513], ["O", 0.0532, 0.3322, 0.3494], ["Si", 0.4189, 0.4063, 0.9273], ["Si", 0.3863, 0.0022, 0.9624], ["O", 0.4411, 0.1827, 0.2475], ["O", 0.6922, 0.2125, 0.0539], ["O", 0.3578, 0.4912, 0.0173], ["Si", 0.1042, 0.8654, 0.2219], ["O", 0.7569, 0.0553, 0.6974], ["O", 0.5952, 0.028, 0.2216], ["Si", 0.3142, 0.6123, 0.3457], ["Si", 0.1675, 0.2627, 0.6464], ["O", 0.8379, 0.3921, 0.4035], ["O", 0.0712, 0.7329, 0.2527], ["Si", 0.6498, 0.2814, 0.9398], ["Si", 0.2301, 0.8026, 0.0065], ["O", 0.9716, 0.5291, 0.2687], ["O", 0.7954, 0.9291, 0.3131], ["O", 0.0408, 0.1959, 0.6407], ["O", 0.0587, 0.1139, 0.4344], ["O", 0.395, 0.9621, 0.3097], ["O", 0.9602, 0.3114, 0.8585], ["O", 0.1148, 0.2011, 0.9759], ["O", 0.0686, 0.1518, 0.2252], ["Si", 0.1063, 0.0999, 0.5646], ["Si", 0.4649, 0.5461, 0.6838], ["O", 0.1711, 0.9174, 0.3252], ["O", 0.2509, 0.2257, 0.3506], ["O", 0.2088, 0.262, 0.7728], ["Si", 0.115, 0.2118, 0.3317], ["Si", 0.3699, 0.5905, 0.1086], ["O", 0.6527, 0.2614, 0.4027], ["Si", 0.2966, 0.8757, 0.3647], ["O", 0.1132, 0.9732, 0.6171], ["O", 0.3292, 0.8786, 0.9415], ["O", 0.0079, 0.4933, 0.4888], ["Si", 0.5941, 0.8901, 0.9567], ["Mg", 0.0302, 0.0767, 0.0801], ["O", 0.8866, 0.9027, 0.7902], ["O", 0.7961, 0.1296, 0.2438], ["Mg", 0.9492, 0.0435, 0.3117], ["Si", 0.8612, 0.9303, 0.9253], ["Si", 0.2374, 0.2129, 0.8978], ["Si", 0.8736, 0.6173, 0.7601], ["O", 0.9156, 0.2469, 0.0787], ["Si", 0.6416, 0.7274, 0.7706], ["O", 0.6564, 0.0519, 0.434], ["O", 0.216, 0.5672, 0.4379], ["Si", 0.9915, 0.7228, 0.9577], ["Si", 0.9252, 0.7833, 0.5407], ["Si", 0.7996, 0.9267, 0.6891], ["O", 0.2955, 0.5511, 0.2273], ["Si", 0.2227, 0.6394, 0.7193], ["O", 0.2997, 0.0921, 0.9022], ["O", 0.7508, 0.3483, 0.2121], ["O", 0.218, 0.5949, 0.8461], ["O", 0.4397, 0.5857, 0.3924], ["O", 0.7486, 0.3741, 0.8961], ["O", 0.5132, 0.9932, 0.9039], ["O", 0.2831, 0.8723, 0.502], ["O", 0.4249, 0.3651, 0.3895], ["O", 0.8632, 0.748, 0.4287], ["O", 0.1155, 0.7875, 0.9361], ["O", 0.0079, 0.6361, 0.0702], ["O", 0.3976, 0.0401, 0.0933], ["O", 0.6101, 0.1876, 0.6144], ["Si", 0.9684, 0.4368, 0.3753], ["O", 0.4475, 0.462, 0.7997], ["O", 0.7476, 0.6492, 0.812], ["Si", 0.7007, 0.1775, 0.7151], ["Si", 0.849, 0.3612, 0.7959], ["O", 0.3228, 0.3068, 0.9392], ["O", 0.9328, 0.032, 0.9668], ["O", 0.9671, 0.6464, 0.8523], ["O", 0.8759, 0.9089, 0.5705], ["O", 0.8792, 0.4839, 0.7355], ["O", 0.693, 0.8356, 0.6902], ["O", 0.6285, 0.473, 0.37], ["O", 0.1955, 0.877, 0.1141], ["O", 0.0732, 0.413, 0.0223], ["O", 0.8915, 0.8082, 0.9901], ["O", 0.8963, 0.6902, 0.6419], ["O", 0.4959, 0.6231, 0.1297], ["O", 0.7229, 0.9437, 0.9383], ["Si", 0.167, 0.8512, 0.585], ["Si", 0.7177, 0.3719, 0.3454], ["O", 0.3198, 0.7497, 0.32], ["O", 0.4531, 0.1592, 0.4643], ["O", 0.2323, 0.1645, 0.5723], ["O", 0.6514, 0.7588, 0.3274], ["Si", 0.0137, 0.3042, 0.9836], ["O", 0.5567, 0.8593, 0.0849], ["Si", 0.5904, 0.1627, 0.4839], ["Si", 0.3895, 0.235, 0.3651], ["Si", 0.1335, 0.5075, 0.5387], ["Mg", 0.1722, 0.537, 0.991], ["O", 0.8005, 0.2764, 0.7039], ["O", 0.633, 0.1961, 0.8374], ["O", 0.5773, 0.7792, 0.8796], ["O", 0.5588, 0.6451, 0.7031], ["Si", 0.7885, 0.2371, 0.144], ["O", 0.0642, 0.7923, 0.5177], ["O", 0.1221, 0.5821, 0.6473], ["Si", 0.4567, 0.0507, 0.2135], ["Si", 0.9712, 0.6531, 0.2052], ["O", 0.2025, 0.7765, 0.6952]]}, "run_times": ["r²SCAN and HSE06 on the channel's crystal in our DFT code (8 atoms): 64 s on 16 vCPUs (AMD EPYC).", "melt, quench and vibrations of the glass with PET-MAD, 6 runs (116 atoms): 1,085 to 1,237 s each on 4 vCPUs (Intel Xeon).", "r²SCAN relaxation of the glass in our DFT code, 6 runs (116 atoms): 180 to 485 s each on 16 vCPUs (AMD EPYC, Intel Xeon).", "levels of the glass in our DFT code, once with HSE06 and twice with dielectric-dependent PBE0, 6 runs (116 atoms): 208 to 313 s each on 16 vCPUs (AMD EPYC).", "melt and quench of the insulator on the channel with PET-MAD, 10 runs (274 atoms): 1,250 to 1,542 s each on 16 vCPUs (AMD EPYC).", "r²SCAN relaxation of the stack in our DFT code, 10 runs (274 atoms): 437 to 1,394 s each on 16 vCPUs (Intel Xeon)."]}